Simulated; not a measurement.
{"film": "amorphous In–Zn oxide (In:Zn = 1:2)", "defect": "an oxygen vacancy", "method": "Plane-wave PAW DFT in VASP 6.6.1, with the potentials In_d, Ga_d_GW, Zn, O and H, at 450 eV, in a periodic amorphous cell of about 72 metal atoms, made self-consistent at the one k-point (¼, ¼, ¼). Each run begins with a rough one in PBEsol, which in a charged cell gives a BRMIX warning, as it starts from neutral atoms. Every run is a single point at a structure that r²SCAN relaxed in our DFT code, in a cell that a learned potential had quenched. A defect's structure is a minimum from a search about one site. It needn't be the lowest there, nor its charge the stable one. The cell has one defect for about 100 O, and a uniform background cancels any charge. Its O are matched to the perfect film's by the least movement, which also names any vacant site, and a distance from the defect is from the nearest of that site and its H. r²SCAN and LAK are meta-GGAs, and HSE06 is a screened hybrid. A shift is a core electron's binding energy, as XPS sees it, less its element's mean in the perfect cell. An initial-state shift has no hole, and is that of the depth of r²SCAN's 1s level, for the metals too. A shift with the hole comes from the cost in total energy of taking an electron from one atom's O 1s, In 3d, Ga 2p or Zn 2p shell and out of the cell, while the valence electrons relax, without spin, and the atoms and the other core electrons are held. That cost less the 1s level's depth is set against its mean over eight O, or two atoms of that metal, drawn at random from the perfect cell, and the difference is added to the initial-state shift. A defect's cell is aligned with the perfect one on the levels of the half of the atoms that lie furthest from the defect. The atoms described are any hydroxyl's O, the nearest metal to any H on metal and, where electrons are trapped, the nearby metal or pair of metals whose spheres gain most s electrons in r²SCAN. Beside an H, those must also match the metals that hold the electrons in our DFT code. If that leaves no O or no metal, the most changed one is added, which is that within 4 Å whose 1s level the defect moves most, up or down. In, Ga and Zn count as bonded to O within 2.65, 2.35 and 2.5 Å, and to H within 2.45, 2.2 and 2.25, and H to O within 1.3.", "film's_making": "The film is modelled by 7 cubic, periodic and stoichiometric cells of 156 atoms, with no surface and no hydrogen of their own. A learned potential cooled each from a melt, at 10 K/ps from 1,900 to 700 K, at no pressure. 1 more of this film's cells was dropped for beginning to crystallise. r²SCAN relaxed the cells to zero pressure, though a cube keeps a shear stress of about 1 GPa, and aged them: it put a vacancy (neutral, and +2) or a proton at each O, or a hydride beside each metal atom, relaxed, undid that and relaxed again, and kept any form that was over 0.04 eV lower with no O–O or metal–metal bond. A wider search can still find lower ones. A sputtered or ALD film isn't made so, and its structure may differ.", "known_errors": "An initial-state shift can have the wrong sign beside a defect: in our first 450 or so defects, r²SCAN's hole added 0.4 to 1.0 eV at a hydroxyl, and took 0.3 to 1.0 eV from a metal with trapped electrons, 0.2 ± 0.1 from a hydride's metal and 0.1 ± 0.2 from an O beside a vacancy. Beside a charged defect that was alone, with no free carriers, the shifts would be roughly 0.2 eV higher for each positive charge and lower for each negative one, which can be 100% of them, and that isn't added. The few drawn atoms leave the zero of the shifts with a hole unsure by about 0.04 eV, or 8% of a shift of 0.5 eV. In five defects' cells, a cutoff of 600 eV or four k-points moved r²SCAN's shifts by at most 0.01 eV, or 2% of their mean size. Between gases, such shifts were within about 5% of those of PySCF with all electrons, though each metal had only two or three gases. No larger cell was tried, and no second code has repeated a film.", "lab_check": "Against hydroxyls' measured O 1s shifts in eight crystalline hydroxides and oxyhydroxides, r²SCAN's were 14% (0.16 eV) off on average, mostly too small, which passes our bar of 25%. LAK's and HSE06's were 12% off. In amorphous InGaZnO₄, ZnGa₂O₄ and ZnAl₂O₄, seven separations of O 1s from a metal's line, less the same in that metal's own oxide, were 92% (0.23 eV) off in r²SCAN, which misses that bar, though the sources themselves scatter by 0.1 to 0.3 eV. The shifts of metal–metal bonds in GaSe and InSe had the right sign and were 33% too small, but are too few for a test. No shift at a vacancy or a hydride was checked.", "series": "XPS shifts: oxygen vacancies in amorphous In–Zn oxide (In:Zn = 1:2)", "cell": {"name": "cell 4, site 102, from a later search", "atoms_with_no_defect": "In24 Zn48 O84", "side_Å": 12.48, "film's_density_g/cm³": 6.17}, "charge": "+2", "metals_about_the_vacant_site_in_the_perfect_film": "InZn3", "atoms_within_4_Å_of_the_defect_or_described_below,_by_their_numbers_in_this_cell,_xyz_in_Å": "the vacant site: 0.00 0.00 0.00; O 148: 0.23 1.42 -0.46; Zn 58: -1.74 0.75 -0.31; Zn 26: 0.50 0.43 -2.21; In 22: 0.72 1.57 1.55; O 124: -2.29 -1.11 0.01; O 129: 1.44 -0.40 2.11; Zn 40: -1.29 -1.55 -1.71; O 152: -1.50 0.37 -2.29; O 136: 0.65 -1.70 -2.18; Zn 52: 1.88 -1.99 0.96; Zn 56: -1.29 -2.46 1.08; O 98: 0.42 -3.18 0.42; O 119: -1.54 -1.34 2.75; O 121: -1.02 1.88 2.74; O 79: -2.64 2.25 0.43; Zn 29: 0.23 3.45 -0.87; Zn 57: 2.71 -1.25 -2.01; O 100: 2.39 0.51 -2.68; Zn 68: 0.17 -1.00 3.62; Zn 38: -2.46 0.42 2.95; O 72: 3.37 -1.96 -0.34; O 146: 3.86 1.02 -0.05", "atoms": [{"line": "O 1s of atom 129", "is": "the most changed O within 4 Å", "neighbours_(and_how_many_O_each_metal_has)": "Zn at 1.99 Å (4 O), Zn at 2.01 Å (4 O), Zn at 2.05 Å (4 O), In at 2.17 Å (5 O)", "from_the_defect_Å": 2.59, "in_the_perfect_film": "Zn at 1.93 Å (4 O), Zn at 1.98 Å (4 O), Zn at 2.05 Å (4 O), In at 2.23 Å (6 O)", "moved_from_there_Å": 0.07, "initial-state_shift_in_r²SCAN_eV": 0.64, "of_which_the_change_from_the_perfect_film_eV": 0.64, "shift_with_the_hole_eV": {"r²SCAN": 0.61, "LAK": 0.62, "HSE06": 0.62}}, {"line": "Zn 2p of atom 40", "is": "the most changed metal within 4 Å", "neighbours": "O at 1.89, 2.01, 2.02 and 2.03 Å; nearest metal Zn at 2.72 Å", "from_the_defect_Å": 2.65, "in_the_perfect_film": "O at 1.91, 1.91 and 1.93 Å; nearest metal Zn at 2.77 Å", "moved_from_there_Å": 0.47, "initial-state_shift_in_r²SCAN_eV": 0.12, "of_which_the_change_from_the_perfect_film_eV": -0.64, "shift_with_the_hole_eV": {"r²SCAN": 0.13, "LAK": 0.14, "HSE06": 0.12}}], "other_atoms_within_4_Å": {"columns": "the atom (and its neighbours), its distance from the defect in Å, its initial-state shift in r²SCAN, and the change in that from the perfect film, in eV", "rows": ["O 148 (InZn3, was In2Zn2) 1.51 0.23 0.57", "Zn 58 (4 O) 1.92 0.17 -0.07", "Zn 26 (5 O, was 4 O) 2.31 0.24 -0.09", "In 22 (5 O, was 6 O) 2.32 0.25 0.05", "O 124 (Zn4) 2.55 -0.02 0.14", "O 152 (Zn5) 2.76 0.18 -0.38", "O 136 (InZn4, was InZn3) 2.85 -0.39 0.08", "Zn 52 (4 O) 2.90 -0.03 0.04", "Zn 56 (4 O) 2.98 0.04 0.00", "O 98 (InZn3) 3.23 -0.22 -0.03", "O 119 (Zn4) 3.43 0.05 -0.07", "O 121 (In2Zn2) 3.48 0.24 0.08", "O 79 (In2Zn2) 3.50 0.05 -0.08", "Zn 29 (4 O) 3.56 -0.01 0.19", "Zn 57 (4 O) 3.60 -0.19 -0.02", "O 100 (In2Zn2) 3.63 0.37 0.13", "Zn 68 (4 O) 3.76 -0.14 0.09", "Zn 38 (4 O) 3.86 0.31 -0.14", "O 72 (Zn4) 3.92 0.09 -0.01", "O 146 (In2Zn, was In2Zn2) 3.99 -0.40 0.05"]}, "initial-state_shifts_in_r²SCAN_of_the_cell's_83_O": {"mean_change_from_the_perfect_film_of_the_12_within_4_Å_eV": 0.09, "greatest_eV": {"here": 0.68, "at_the_same_sites_in_the_perfect_film": 0.56}, "number_over_+0.8_eV": {"here": 0, "at_the_same_sites_in_the_perfect_film": 0}}, "rough_addition_to_the_shifts_beside_the_defect_if_it_were_alone,_with_no_background_or_free_carriers,_as_a_point_charge_in_the_film's_calculated_static_permittivity_eV": 0.38, "mean_seconds_for_one_hole_on_16_vCPUs,_with_the_last_two_starting_from_r²SCAN's_orbitals": {"the start in PBEsol": 212, "r²SCAN": 451, "LAK": 428, "HSE06": 2120}, "run_times": ["r²SCAN ground state, with core levels and field gradients, in VASP, 2 runs (155 to 156 atoms): 663 to 675 s each on 16 vCPUs (AMD EPYC).", "single points with a core hole in r²SCAN, then LAK, then HSE06, in VASP, 2 runs (155 atoms): 2,928 to 3,498 s each on 16 vCPUs (AMD EPYC).", "LAK ground state, with core levels and field gradients, in VASP (155 atoms): 530 s on 16 vCPUs (AMD EPYC).", "HSE06 ground state, with core levels and field gradients, in VASP (155 atoms): 2,116 s on 16 vCPUs (AMD EPYC)."]}